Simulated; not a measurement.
{"formula": "Au2GeBi2", "space_group": "P-1", "property": "Bader charges", "method": {"name": "r²SCAN, with Bader's analysis of the density", "program": "our DFT code", "known_error": "In our tests on over 100 crystals, our DFT code's and VASP's mean charges of an element differed by 0.01 e in the median, and by about 0.3 e at most, in perchlorates, where our DFT code's match a calculation with all the electrons."}, "notes": ["Sites are numbered by element in the order of the structure's list, and are given only where an element's atoms differ by 0.05 e or more.", "A Bader charge is not an oxidation state: in a salt it's usually smaller, and in an alloy it also counts how the atoms share the space.", "Our own script averages the atoms' charges, and gives any maximum of the density on a bond between two like atoms of a non-metal or metalloid to those atoms.", "Electrons between the atoms, as in an electride, count as an atom's unless the density has a maximum there.", "The values leave out spin–orbit coupling."], "values": {"mean_charges_e": {"Au": -0.58, "Ge": 0.43, "Bi": 0.36}, "charges_of_unlike_sites_e": {"Au1": -0.61, "Au2": -0.55, "Bi1": 0.3, "Bi2": 0.43}, "mean_basin_volumes_Å3": {"Au": 24.6, "Ge": 18.1, "Bi": 27.6}}, "structure": {"cell": {"a": 4.241, "b": 6.841, "c": 9.344, "alpha": 80.66, "beta": 73.48, "gamma": 71.18}, "sites": [["Au", "2i", 0.1624, 0.2733, 0.0283], ["Au", "2i", 0.2486, 0.1087, 0.6207], ["Ge", "2i", 0.2927, 0.9453, 0.8811], ["Bi", "2i", 0.2165, 0.6974, 0.5762], ["Bi", "2i", 0.278, 0.5762, 0.1986]], "relaxed_in": "r²SCAN", "starting_structure": "a calculated one from the Alexandria database"}, "ground_state": {"method": "r²SCAN", "program": "our DFT code", "energy_above_hull_meV_per_atom": 101, "magnetic_order": "none"}, "run_times": {"this_property": ["Our DFT code, r²SCAN single point with Bader charges (10 atoms, 420 k-points): 44 s on 16 vCPUs (Intel Xeon)."]}}